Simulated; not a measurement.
{"film": "amorphous In–Ga oxide (In:Ga = 3:1)", "defect": "an oxygen vacancy", "method": "Plane-wave PAW DFT in VASP 6.6.1, with the potentials In_d, Ga_d_GW, Zn, O and H, at 450 eV, in a periodic amorphous cell of about 72 metal atoms, made self-consistent at the one k-point (¼, ¼, ¼). Each run begins with a rough one in PBEsol, which in a charged cell gives a BRMIX warning, as it starts from neutral atoms. Every run is a single point at a structure that r²SCAN relaxed in our DFT code, in a cell that a learned potential had quenched. A defect's structure is a minimum from a search about one site. It needn't be the lowest there, nor its charge the stable one. The cell has one defect for about 100 O, and a uniform background cancels any charge. Its O are matched to the perfect film's by the least movement, which also names any vacant site, and a distance from the defect is from the nearest of that site and its H. r²SCAN and LAK are meta-GGAs, and HSE06 is a screened hybrid. A hyperfine coupling, as ESR or ENDOR sees it, is between the cell's one unpaired electron and a nucleus, with the atoms at rest, scalar relativity and no spin–orbit coupling. It has an isotropic (Fermi contact) part and a dipolar one, and its principal values include both. The core's polarisation is included for O, and left out for the metals. The nuclear g-factors are 5.586 for ¹H, −0.758 for ¹⁷O, 1.231 for ¹¹⁵In, 1.344 for ⁶⁹Ga and 0.350 for ⁶⁷Zn, from PySCF's table. An atom's spin is that within its own sphere, so the atoms' spins add up to less than one, and H's small sphere holds only about 37% of a neutral H atom's. The spread is the share of the atoms over which the spin lies, by the participation ratio of their spins' sizes. The pattern's standard deviation is that in field of all the ESR lines together, resolved splittings included, from the couplings of all the cell's In, Ga and H, taken as those isotopes, over all directions, at a g of 2 and in a much greater field. It isn't one line's width, and where one nucleus gives most of it, ESR may see separate lines. In, Ga and Zn count as bonded to O within 2.65, 2.35 and 2.5 Å, and to H within 2.45, 2.2 and 2.25, and H to O within 1.3.", "film's_making": "The film is modelled by 8 cubic, periodic and stoichiometric cells of 180 atoms, with no surface and no hydrogen of their own. A learned potential cooled each from a melt, at 10 K/ps from 1,900 to 700 K, at no pressure. r²SCAN relaxed the cells to zero pressure, though a cube keeps a shear stress of about 1 GPa, and aged them: it put a vacancy (neutral, and +2) or a proton at each O, or a hydride beside each metal atom, relaxed, undid that and relaxed again, and kept any form that was over 0.04 eV lower with no O–O or metal–metal bond. A wider search can still find lower ones. A sputtered or ALD film isn't made so, and its structure may differ.", "known_errors": "Such a form is almost never the stable one, and many sites have none. Of about 2,100, 99% lay over the mean of the two neighbouring charges in HSE06, and a neutral H atom by 1.7 to 3.2 eV. In eight small radicals in r²SCAN, each element's largest principal values were on average within 3% of those of PySCF with all electrons. In another, whose spin lies in a p orbital of O, r²SCAN's isotropic part there was 50% too large, and HSE06's 4%. At a Zn with spin in its d shell, the core's term that is left out can exceed the isotropic coupling. In six defects' cells in r²SCAN, four k-points moved the largest isotropic coupling by at most 3%, though in three the gap closed, so a larger cell, which wasn't tried, might not hold the electron so. LAK's and HSE06's values are at r²SCAN's structure, and would differ at their own. No second code has repeated a film.", "lab_check": "Against the largest principal values at ten nuclei, of interstitial Zn in ZnSe, H in CaF₂, muonium in MgO and the radicals ZnH, GaO and InO, HSE06's median miss was 5%, with eight within 30%, which passes our bars of 15% and three quarters. r²SCAN's was 5%, and LAK's 6%. But the only Ga and In among them, in GaO and InO, were 46 and 68% too small in HSE06, 30 and 44% in r²SCAN, and 10 and 12% in LAK. We found no measured coupling of a vacancy, or in a film.", "series": "Hyperfine couplings: oxygen vacancies in amorphous In–Ga oxide (In:Ga = 3:1)", "cell": {"name": "cell 5, site 89", "atoms_with_no_defect": "In54 Ga18 O108", "side_Å": 13.21, "film's_density_g/cm³": 6.51}, "charge": "+1", "metals_about_the_vacant_site_in_the_perfect_film": "In4", "atoms_within_4_Å_of_the_defect_or_described_below,_by_their_numbers_in_this_cell,_xyz_in_Å": "the vacant site: 0.00 0.00 0.00; In 6: 1.05 1.39 1.38; In 35: -1.71 1.13 -0.93; In 10: 1.08 -1.35 -1.47; In 2: -1.14 -1.23 1.69; O 85: 0.31 -2.58 -0.08; O 135: -0.75 2.48 0.55; O 96: -2.56 0.28 1.02; O 168: -0.49 0.73 2.86; O 79: 2.88 -0.73 -0.60; O 111: 2.19 2.36 -0.10; O 99: -2.61 -0.40 -1.94; O 143: -0.75 1.89 -2.68; O 148: 0.52 -2.06 2.62; O 139: 0.14 -0.98 -3.26; O 153: -2.23 -2.62 0.45; O 136: 2.70 0.28 2.22; In 18: -2.07 2.01 2.20; In 23: 3.38 1.23 -1.40; O 122: 1.93 1.82 -2.87", "about_this_form": ["In r²SCAN this form's highest filled level lies over the conduction edge or within 0.6 eV of it, so in a larger cell the band may take its electrons."], "electrons": "one more than O²⁻, OH⁻, H⁻ and H₂ need", "spin's_spread": {"r²SCAN": 0.138, "LAK": 0.121, "HSE06": 0.117}, "atom_with_the_most_spin_in_its_sphere": {"r²SCAN": "In 6", "LAK": "In 6", "HSE06": "In 6"}, "nuclei,_which_are_any_H_and_the_atoms_with_the_most_spin_or_contact_density": [{"nucleus": "¹¹⁵In of atom 6", "neighbours": "O at 2.11, 2.13, 2.16, 2.23 and 2.26 Å; nearest metal In at 3.24 Å", "from_the_defect_Å": 2.22, "in_the_perfect_film": "O at 2.11, 2.16, 2.16, 2.19, 2.26 and 2.29 Å; nearest metal In at 3.27 Å", "moved_from_there_Å": 0.07, "spin_in_s,_p_and_d": {"r²SCAN": "0.032 0.023 0.006", "LAK": "0.032 0.025 0.006", "HSE06": "0.036 0.023 0.006"}, "isotropic_coupling_MHz": {"r²SCAN": 959, "LAK": 881, "HSE06": 1012}, "principal_values_MHz": {"r²SCAN": [931, 932, 1015], "LAK": [848, 849, 944], "HSE06": [982, 983, 1073]}}, {"nucleus": "¹⁷O of atom 135", "neighbours_(and_how_many_O_each_metal_has)": "Ga at 2.02 Å (4 O), In at 2.16 Å (5 O), In at 2.22 Å (5 O), In at 2.26 Å (5 O)", "from_the_defect_Å": 2.65, "in_the_perfect_film": "Ga at 1.93 Å (4 O), In at 2.13 Å (5 O), In at 2.27 Å (6 O), In at 2.29 Å (6 O)", "moved_from_there_Å": 0.13, "spin_in_s,_p_and_d": {"r²SCAN": "0.007 0.033 0.000", "LAK": "0.007 0.037 0.000", "HSE06": "0.008 0.032 0.000"}, "isotropic_coupling_MHz": {"r²SCAN": -63.5, "LAK": -63.7, "HSE06": -69.1}, "principal_values_MHz": {"r²SCAN": [-56.2, -57.0, -77.5], "LAK": [-56.7, -57.0, -77.5], "HSE06": [-61.3, -62.5, -83.6]}}, {"nucleus": "¹⁷O of atom 85", "neighbours_(and_how_many_O_each_metal_has)": "In at 2.01 Å (4 O), In at 2.13 Å (6 O), In at 2.23 Å (6 O)", "from_the_defect_Å": 2.6, "in_the_perfect_film": "In at 2.02 Å (5 O), In at 2.08 Å (6 O), In at 2.14 Å (6 O)", "moved_from_there_Å": 0.25, "spin_in_s,_p_and_d": {"r²SCAN": "0.005 0.035 0.000", "LAK": "0.005 0.041 0.000", "HSE06": "0.005 0.032 0.000"}, "isotropic_coupling_MHz": {"r²SCAN": -40.6, "LAK": -42.2, "HSE06": -42.8}, "principal_values_MHz": {"r²SCAN": [-33.2, -33.9, -54.8], "LAK": [-34.3, -34.8, -57.4], "HSE06": [-35.3, -36.2, -56.8]}}, {"nucleus": "¹¹⁵In of atom 35", "neighbours": "O at 2.05, 2.13, 2.13, 2.22 and 2.29 Å; nearest metal Ga at 3.27 Å", "from_the_defect_Å": 2.25, "in_the_perfect_film": "O at 2.08, 2.14, 2.17, 2.17, 2.27 and 2.31 Å; nearest metal In at 3.25 Å", "moved_from_there_Å": 0.08, "spin_in_s,_p_and_d": {"r²SCAN": "0.018 0.013 0.006", "LAK": "0.017 0.014 0.007", "HSE06": "0.021 0.014 0.006"}, "isotropic_coupling_MHz": {"r²SCAN": 548, "LAK": 466, "HSE06": 580}, "principal_values_MHz": {"r²SCAN": [528, 531, 585], "LAK": [444, 446, 508], "HSE06": [559, 561, 621]}}, {"nucleus": "¹¹⁵In of atom 10", "neighbours": "O at 2.01, 2.05, 2.10 and 2.18 Å; nearest metal In at 3.25 Å", "from_the_defect_Å": 2.27, "in_the_perfect_film": "O at 2.02, 2.08, 2.12, 2.15 and 2.27 Å; nearest metal In at 3.29 Å", "moved_from_there_Å": 0.13, "spin_in_s,_p_and_d": {"r²SCAN": "0.015 0.012 0.007", "LAK": "0.012 0.011 0.007", "HSE06": "0.016 0.012 0.007"}, "isotropic_coupling_MHz": {"r²SCAN": 450, "LAK": 371, "HSE06": 454}, "principal_values_MHz": {"r²SCAN": [429, 432, 488], "LAK": [347, 351, 415], "HSE06": [432, 435, 496]}}, {"nucleus": "¹¹⁵In of atom 2", "neighbours": "O at 2.07, 2.16, 2.18, 2.31 and 2.37 Å; nearest metal In at 3.23 Å", "from_the_defect_Å": 2.38, "in_the_perfect_film": "O at 2.10, 2.14, 2.21, 2.22, 2.35 and 2.46 Å; nearest metal In at 3.27 Å", "moved_from_there_Å": 0.17, "spin_in_s,_p_and_d": {"r²SCAN": "0.012 0.007 0.004", "LAK": "0.011 0.008 0.005", "HSE06": "0.014 0.008 0.005"}, "isotropic_coupling_MHz": {"r²SCAN": 374, "LAK": 292, "HSE06": 402}, "principal_values_MHz": {"r²SCAN": [362, 363, 397], "LAK": [279, 280, 318], "HSE06": [389, 389, 429]}}], "ESR_pattern's_standard_deviation_mT": {"whole": {"r²SCAN": 130.6, "LAK": 114.6, "HSE06": 136.8}, "without_the_nucleus_that_adds_most": {"r²SCAN": 85.8, "LAK": 70.4, "HSE06": 88.9}}, "run_times": ["r²SCAN single point with spin, and hyperfine couplings, in VASP (179 atoms): 2,453 s on 16 vCPUs (AMD EPYC).", "LAK single point with spin, and hyperfine couplings, in VASP (179 atoms): 4,643 s on 16 vCPUs (AMD EPYC).", "HSE06 single point with spin, and hyperfine couplings, in VASP (179 atoms): 3,486 s on 32 vCPUs (AMD EPYC)."]}